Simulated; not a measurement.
{"series": "Al(CH3)2ClI* → Al(CH3)2Cl* + I*, on the clean faces of conductors", "what_changes": "the face", "about": "These values are gathered from the members' own records, and the series may have further members that aren't given here. A pair of members is compared in the methods that have both. The methods disagree on it if two put it in opposite orders, each by more than any stated margin, and it's otherwise too close to tell if one is within that margin. Signs are counted likewise. A percentage is null where the mean size is within the margin. Agreement between methods doesn't show that they're right.", "quantities": [{"quantity": "the reaction's energy, in eV", "methods_and_checks": ["Plane-wave PAW DFT. rev-vdW-DF2 made the structures and vibrations, from starts that learned potentials proposed, and r²SCAN+rVV10, optB88-vdW and RPBE are single points on those structures. optB88-vdW is close kin to rev-vdW-DF2, so their agreement shows little, and RPBE has no dispersion, so it binds large fragments too weakly. A star marks what is adsorbed. Each fragment is alone in its cell on a clean face, where a film that grows is crowded and rough. Energies are electronic, with no zero-point energy unless they say so. Against 9 binding energies of H, O and small molecules on Ru, Rh and Ir, derived from measurements, the mean absolute error was 0.33 eV (29% of the mean size) in rev-vdW-DF2, 0.49 (43%) in r²SCAN+rVV10, 0.33 (29%) in optB88-vdW and 0.29 (25%) in RPBE. In rev-vdW-DF2, all of them were too strong. RPBE's error is mostly that of NH₃ and two alkanes, which it binds too weakly or not at all. In rev-vdW-DF2, 7 differences between them of over 0.2 eV (0.61 on average) were 25% off, and 100% had the right sign. So rev-vdW-DF2 missed our pass mark (0.2 eV and 25%, with differences under 50% off and 85% right in sign). Trends between faces are barely tested. No measured case had a halogen, a precursor or a large ligand, or was on Mo or a compound. In all 26 whole reactions that were checked against tabulated enthalpies (of metal halides, carbonyls and RuO₄), all four methods put the way from the gaseous precursor to the film too far uphill, by a mean 1.6 to 1.9 eV a molecule (47% to 57% of the mean size). Their spread doesn't show this error, and how it's shared among the steps is unknown."], "members": [{"member": "Al₃Sc(111)", "note": "Al(CH3)2Cl* is taken as it lands from the gas, with no full bond from its Al to the slab. A form with one may be much lower, and may be the one in which it lands on another face.", "rev-vdW-DF2": -0.41, "r²SCAN+rVV10": -0.44, "optB88-vdW": -0.35, "RPBE": -0.31}, {"member": "Al₃Ta(110)", "rev-vdW-DF2": -0.37, "r²SCAN+rVV10": -0.49, "optB88-vdW": -0.24, "RPBE": -0.16}, {"member": "Al₃Ti(110)", "rev-vdW-DF2": -0.03, "r²SCAN+rVV10": -0.05, "optB88-vdW": 0.09, "RPBE": 0.17}, {"member": "D0₂₃-ZrAl₃(110)", "rev-vdW-DF2": -0.58, "r²SCAN+rVV10": -0.68, "optB88-vdW": -0.44, "RPBE": -0.35}, {"member": "γ-TiAl(110)", "rev-vdW-DF2": -0.19, "r²SCAN+rVV10": -0.3, "optB88-vdW": -0.06, "RPBE": 0.02}, {"member": "η₂-CuAl(001)", "rev-vdW-DF2": -0.37, "r²SCAN+rVV10": -0.44, "optB88-vdW": -0.3, "RPBE": -0.24}, {"member": "θ-CuAl₂(001)", "rev-vdW-DF2": -0.13, "r²SCAN+rVV10": -0.29, "optB88-vdW": -0.05, "RPBE": -0.02}, {"member": "θ-CuAl₂(101)", "rev-vdW-DF2": -0.48, "r²SCAN+rVV10": -0.63, "optB88-vdW": -0.45, "RPBE": -0.39}], "agreement": {"margin": 0.05, "all methods but RPBE": {"on_each_member's_sign": {"agree": 6, "disagree": 0, "too_close_to_tell": 2}, "on_each_pair's_order": {"agree": 23, "disagree": 0, "too_close_to_tell": 5}}, "all methods": {"on_each_member's_sign": {"agree": 5, "disagree": 0, "too_close_to_tell": 3}, "on_each_pair's_order": {"agree": 22, "disagree": 0, "too_close_to_tell": 6}}, "r²SCAN+rVV10 against rev-vdW-DF2": {"on_each_member's_sign": {"agree": 7, "disagree": 0, "too_close_to_tell": 1}, "on_each_pair's_order": {"agree": 23, "disagree": 0, "too_close_to_tell": 5}, "mean_difference": -0.095, "mean_absolute_difference_as_percent_of_the_mean_size": 29.7, "mean_absolute_difference_in_changes_between_members_as_percent_of_their_mean_size": 27.8}, "optB88-vdW against rev-vdW-DF2": {"on_each_member's_sign": {"agree": 6, "disagree": 0, "too_close_to_tell": 2}, "on_each_pair's_order": {"agree": 23, "disagree": 0, "too_close_to_tell": 5}, "mean_difference": 0.095, "mean_absolute_difference_as_percent_of_the_mean_size": 29.7, "mean_absolute_difference_in_changes_between_members_as_percent_of_their_mean_size": 21.4}, "RPBE against rev-vdW-DF2": {"on_each_member's_sign": {"agree": 5, "disagree": 0, "too_close_to_tell": 3}, "on_each_pair's_order": {"agree": 22, "disagree": 0, "too_close_to_tell": 6}, "mean_difference": 0.16, "mean_absolute_difference_as_percent_of_the_mean_size": 50.0, "mean_absolute_difference_in_changes_between_members_as_percent_of_their_mean_size": 30.4}}}, {"quantity": "the barrier, as the rise from the reactants to the highest of them, the top and the products, in eV", "methods_and_checks": ["Plane-wave PAW DFT. rev-vdW-DF2 made the structures and vibrations, from starts that learned potentials proposed, and r²SCAN+rVV10, optB88-vdW and RPBE are single points on those structures. optB88-vdW is close kin to rev-vdW-DF2, so their agreement shows little, and RPBE has no dispersion, so it binds large fragments too weakly. A star marks what is adsorbed. Each fragment is alone in its cell on a clean face, where a film that grows is crowded and rough. Energies are electronic, with no zero-point energy unless they say so. Against 15 barriers of small molecules on Ru, Rh, Ir and NiAl, derived from measurements (three are those of functionals that match molecular beams, one of them RPBE), the mean absolute error was 0.41 eV (46% of the mean size) in rev-vdW-DF2, 0.50 (55%) in r²SCAN+rVV10, 0.35 (39%) in optB88-vdW and 0.16 (18%) in RPBE. On average rev-vdW-DF2 put the 7 from the gas 0.56 eV (77%) too low, the 5 splittings on the surface 0.29 eV (31%) too low and the 3 recombinations 0.28 eV (22%) too high. In rev-vdW-DF2, 29 differences between them of over 0.2 eV (0.87 on average) were 58% off, and 86% had the right sign. So rev-vdW-DF2 missed our pass mark (0.2 eV and 25%, with differences under 50% off and 85% right in sign). RPBE met it. Trends between faces are barely tested. No measured case had a halogen, a precursor or a large ligand, or was on Mo or a silicide. In all 26 whole reactions that were checked against tabulated enthalpies (of metal halides, carbonyls and RuO₄), all four methods put the way from the gaseous precursor to the film too far uphill, by a mean 1.6 to 1.9 eV a molecule (47% to 57% of the mean size). Their spread doesn't show this error, and how it's shared among the steps is unknown."]}]}